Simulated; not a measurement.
{"formula": "CoRu3", "space_group": "P-6m2", "property": "phonon-limited electrical resistivity", "method": {"name": "Harmonic phonons and their coupling to each spin's electrons by linear response in PBEsol, without spin–orbit coupling, and then the Boltzmann equation with the spins held in the ground state's order, whose result our own script scales to the converged plasma energies", "program": "dft", "known_error": "It leaves out magnons and disorder of the spins, and in our tests it gave 0.24 to 0.79 times the measured resistivities of seven magnets that are ordered at 300 K, and Fe's current a polarisation of 21%, against 77% measured in a film (arXiv:2412.20531)."}, "notes": ["The resistivity is the ordered model's. Scattering by disorder is left out, and can far outweigh the phonons', so the disordered alloy's may be many times higher.", "The mesh of phonons stands for a supercell 13 Å wide.", "The resistivity that is given without an axis is the inverse of the conductivity's mean over directions, any mean free path is a mean too, and each plasma energy a root mean square.", "Magnons and disorder of the spins are left out. They add to the resistivity and mix the two spins' currents, the more so the nearer the ordering temperature is, which isn't calculated here.", "A magnet's phonons are interpolated plainly, with no correction from the mesh for the Fermi surface, which can put λ a fifth or more off.", "These numbers are for spins that are held in order, which can itself make directions differ. If the real crystal orders only below 300 K, or not at all, then at 300 K its current isn't polarised, and any disordered moments may scatter more than the phonons do.", "It's in PBEsol since the DFT code's linear response in r²SCAN doesn't take magnets.", "The remaining notes are on the crystal's structure and ground state.", "r²SCAN puts the magnetic metals Cr, Fe and Co too low in energy beside many of their compounds, so one that has been made can seem unstable, most of all where that element is among its competing phases.", "r²SCAN can give a metal moments that are too large, or that the real one lacks, and can choose the wrong order."], "caution": "Some of these results are doubtful; see the notes after them.", "values": {"resistivity_300K_microohm_cm": 9.8, "resistivity_by_axis_300K_microohm_cm": {"a": 9.4, "c": 11}, "current_weighted_mean_free_path_300K_nm": 6.4, "currents_spin_polarisation_towards_the_majority_percent": -2, "largest_size_of_that_polarisation_along_any_direction_percent": 16, "carriers_by_spin": {"majority": {"plasma_energy_eV": 4.8, "states_at_fermi_level_per_eV_per_atom": 0.37, "electron_phonon_coupling_lambda": 0.37, "transport_electron_phonon_coupling": 0.44}, "minority": {"plasma_energy_eV": 5.3, "states_at_fermi_level_per_eV_per_atom": 0.48, "electron_phonon_coupling_lambda": 0.48, "transport_electron_phonon_coupling": 0.5}}}, "structure": {"cell": {"a": 2.677, "c": 8.337}, "sites": [["Co", "1a", 0, 0, 0], ["Ru", "1b", 0, 0, 0.5], ["Ru", "2h", "1/3", "2/3", 0.2462]], "relaxed_in": "r²SCAN", "starting_structure": "an ordered model of a disordered alloy, made by putting other elements into a structure from the Materials Project or the Crystallography Open Database and relaxing it with the learned potential PET-OMat"}, "ground_state": {"method": "r²SCAN", "program": "dft", "energy_above_hull_meV_per_atom": 108, "magnetic_order": "ferromagnetic"}, "notes_on_the_results": {"notes": ["The values aren't for the structure given, but for the one to which it relaxes again in PBEsol, where its volume is 2.1% smaller. The moments within its atoms' spheres are 37% smaller than the ground state's, and its net moment is 1.15 μB per formula unit, against the ground state's 1.66.", "The current is shared between the spins by Ziman's formula, as if only phonons scattered, and no collision flipped a spin. Its polarisation is then −2% in the mean over directions, and runs from −16% to +4% with the direction.", "Any mean free path isn't scaled to the converged plasma energies, and its convergence wasn't checked. With an eighth of the points on the mesh for the Fermi surface, the resistivity differs by up to 2%. For any spin that carries much of the current, the full mesh's density of states is within 3% of the converged one. The phonons' own mesh wasn't refined. The phonons were calculated directly at only some of the wavevectors that would double the primitive cell, so an instability there could be missed. They are only interpolated at q = (0.5, 0, 0) and q = (0.5, 0, 0.5) in the reciprocal axes of the cell that is given."]}, "run_times": {"this_property": ["PBEsol single point (4 atoms, 243 k-points, spin-polarised): 6 s on 4 vCPUs (AMD EPYC).", "PBEsol relaxation (4 atoms, 980 k-points, spin-polarised, 5 steps): 13 s on 4 vCPUs (AMD EPYC).", "PBEsol relaxation (4 atoms, 5,000 k-points, spin-polarised, 5 steps): 13 s on 16 vCPUs (AMD EPYC).", "PBEsol DFPT electron–phonon coupling with its ground state and Boltzmann resistivity (4 atoms, 400 k-points, 50-point q-mesh, 10,800-point fine k- and q-mesh, spin-polarised): 15 min on 60 vCPUs (Intel Xeon).", "Together these used 15 vCPU-hours."]}}